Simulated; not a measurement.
{"step": "Ru(C2H5)Cp(CO)2* → Ru(C2H5)Cp(CO)* + CO*", "covered_by": "C2H5*, 8 in the cell, or 5.0 a nm²", "abbreviations": {"Cp": "cyclopentadienyl, C5H5"}, "face": "Ru(0001)", "about": "Part of a network of reactions for the thermal atomic layer deposition of Ru on itself. The slab was cut from the crystal at rev-vdW-DF2's lattice (a = 2.711, c = 4.276 Å), and is 6.4 Å thick, with its lowest 50% of atoms held. In rev-vdW-DF2's tests of this slab with Cl, CO and an adatom, a finer k-mesh than the energies' moved an energy of adsorption by up to 0.01 eV (0.5%), a wider cell (where the site was the same) by 0.01 eV (0.6%), and more held layers by 0.07 eV (3.3%), where the percentages are of those energies' mean size.", "method": "Plane-wave PAW DFT in our DFT code. rev-vdW-DF2 made the structures and vibrations, from starts that learned potentials proposed, and r²SCAN+rVV10, optB88-vdW and RPBE are single points on those structures. optB88-vdW is close kin to rev-vdW-DF2, so their agreement shows little. RPBE has no dispersion, so it binds large fragments too weakly, to the slab and to each other. A star marks what is adsorbed. Energies are electronic, with no zero-point energy unless they say so. PET-MAD ran with D3 dispersion. The slab is Ru100, with its lowest 50 atoms held, in a cell of 1.59 nm² by 25 Å, with a dipole correction. Its k-mesh is 2×2 shifted for structures and 3×3 shifted for energies, which are extrapolated from a Gaussian smearing of 0.2 eV. Each energy had a search for lower electronic states. rev-vdW-DF2's also tested for a magnet, and the other methods have spin only where it found one. In a bond or a structure the slab's atoms are marked (s) and the layer's (l), and z is from the slab's highest atom under the layer alone. Atoms count as bonded within 1.22 times the sum of their covalent radii plus 0.1 Å, and hollows of different stacking aren't told apart. Wavenumbers are with the slab held still, so by the reduced mass the stretch of a bond to one of its atoms is too low, by up to about half where that atom is much the lighter. The layer is held still too, so the stretch of a heavy atom's bond to one of its light atoms can be several times too low. The layer's copies are spectators, and whatever the equation names is added to them. Every structure has that same count, which stay whole on the slab but are arranged anew, and its energy is taken against the layer alone, as its own search arranged it, which needn't be the lowest way. What is added can squeeze the spectators into the rest of a small cell, which can cost more than on a wide face at this coverage. Only a metal atom that is added, bare or in a complex, may bond to spectators, and not if one of its ligands is their like. Any other bond to one counts as another species, and so as another step. Whether such a layer would form, or last at a process's temperature, isn't tested here. Each reactant and product is at its lowest found, in a cell of its own with the whole layer. But Ru(C2H5)Cp(CO)2* was sought by landing the free molecule, so a lower form may lie behind a barrier. A path may pass through such a form, and the values still count from the given one.", "the_layer_alone_in_rev-vdW-DF2": {"copies_by_their_bonds": {"C to 3 Ru; H to 1 Ru (×2)": 6, "C to 1 Ru": 1, "C to 3 Ru; H to 1 Ru": 1}}, "search": "The learned potential PET-MAD began 18 scans and 40 guesses with the bonds half made, tried tops in 80 further arrangements of the spectators, and refined the lowest. DFT tried 3 of its lowest paths, and a lower one may exist. Moves between sites, of the spectators too, are taken to be faster than the step.", "known_errors": ["Against 15 barriers of small molecules on Ru, Rh, Ir and NiAl, derived from measurements (three are those of functionals that match molecular beams, one of them RPBE), the mean absolute error was 0.41 eV (46% of the mean size) in rev-vdW-DF2, 0.50 (55%) in r²SCAN+rVV10, 0.35 (39%) in optB88-vdW and 0.16 (18%) in RPBE. On average rev-vdW-DF2 put the 7 from the gas 0.56 eV (77%) too low, the 5 splittings on the surface 0.29 eV (31%) too low and the 3 recombinations 0.28 eV (22%) too high. In rev-vdW-DF2, 29 differences between them of over 0.2 eV (0.87 on average) were 58% off, and 86% had the right sign. So rev-vdW-DF2 missed our pass mark (0.2 eV and 25%, with differences under 50% off and 85% right in sign). RPBE met it. Trends between faces are barely tested. No measured case had a halogen, a precursor or a large ligand, or was on Mo or a silicide.", "In all 26 whole reactions that were checked against tabulated enthalpies (of metal halides, carbonyls and RuO₄), all four methods put the way from the gaseous precursor to the film too far uphill, by a mean 1.6 to 1.9 eV a molecule (47% to 57% of the mean size). Their spread doesn't show this error, and how it's shared among the steps is unknown.", "That check is of clean faces. Among spectators only two values were checked, water's binding among O on Ru and CO's barrier to burning among O on Rh (with 0.44 of a layer, against the measured 0.5), and the mean absolute error was 0.18 eV (20% of the mean size) in rev-vdW-DF2, 0.33 (37%) in r²SCAN+rVV10, 0.18 (21%) in optB88-vdW and 0.27 (30%) in RPBE. These are too few for a pass.", "A lower arrangement may exist. A fragment that is no step's reactant has seldom had such a start.", "Of 161 random states and tops on covered faces, a search twice as long from another seed found one lower by over 0.1 eV for 29 (18%), by 1.12 eV at most, and only a higher one for 25. It found one for 1 of the 2 that had none.", "In 14 random cases with no spin in the narrower cells, VASP's r²SCAN+rVV10 gave the saddles' heights over their two ends within 0.008 eV of this program's on average (1.0% of their mean size), and 0.04 eV at worst."], "outcome": "The top is a saddle that was converged on DFT's forces, with a negative curvature along its mode. DFT relaxations from its two sides gave the structures before and after it. Those could stop at 0.05 eV/Å, so either may be a shelf and no true minimum.", "top_above_the_reactants_eV": {"covered": {"rev-vdW-DF2": 0.64, "r²SCAN+rVV10": 0.65, "optB88-vdW": 0.72, "RPBE": 0.54, "range": "0.18 eV, 28% of their mean size (0.08 eV without RPBE)"}, "clean": {"rev-vdW-DF2": 0.13, "r²SCAN+rVV10": 0.14, "optB88-vdW": 0.05, "RPBE": 0.06}}, "top_above_the_free_molecule_eV": {"covered": {"rev-vdW-DF2": -0.49, "r²SCAN+rVV10": -0.96, "optB88-vdW": -0.65, "RPBE": 3.23, "range": "4.19 eV, 314% of their mean size (0.47 eV without RPBE)", "signs": "differ, but only by RPBE's"}, "clean": {"rev-vdW-DF2": -2.68, "r²SCAN+rVV10": -3.17, "optB88-vdW": -2.59, "RPBE": -0.29}}, "rise_of_the_top_from_the_clean_face_eV": {"rev-vdW-DF2": 2.19, "r²SCAN+rVV10": 2.21, "optB88-vdW": 1.94, "RPBE": 3.52, "range": "1.58 eV, 64% of their mean size (0.27 eV without RPBE)", "signs": "agree"}, "rates": {"about": "By transition-state theory, at kT/h over the highest in free energy of the top and the two sides, with no tunnelling, diffusion or count of equivalent paths. Where two fragments meet, a constant is per site, and is to be multiplied by both coverages. The adsorbate's atoms vibrate harmonically on a rigid slab, with imaginary modes and those under 50 cm⁻¹ raised to that, which understates the entropy of what is loosely bound. They leave out the layer's own vibrations and the entropy of its arrangements. The products apart have no energy here, so no rise to them is counted.", "°C": [200, 300, 400], "forward": {"rev-vdW-DF2_zero_point_change_to_the_top_eV": -0.03, "rev-vdW-DF2_prefactor_over_the_top_at_300_°C_per_s": "1.6e+13", "log10_rate_constant_per_s": {"rev-vdW-DF2": [6.6, 7.8, 8.6], "r²SCAN+rVV10": [6.5, 7.8, 8.6], "optB88-vdW": [5.8, 7.1, 8.1], "RPBE": [7.7, 8.7, 9.4], "range": [1.9, 1.6, 1.3], "range_without_RPBE": [0.8, 0.7, 0.5]}}, "from_the_gas": {"about": "Of an ideal gas that is trapped at every collision, and then either leaves or takes this step, on 15 sites a nm². It assumes a free way to where the path begins, which may be a ready hole in the layer, so the real chance may be orders of magnitude lower.", "collisions_per_site_and_s_at_10_Pa": [5100.0, 4600.0, 4300.0], "log10_chance_per_collision_if_the_way_in_is_free": {"rev-vdW-DF2": [-2.9, -3.7, -4.2], "r²SCAN+rVV10": [0.0, -0.1, -0.8], "optB88-vdW": [-1.2, -2.3, -3.1], "RPBE": [-42.5, -36.4, -32.1], "range": [42.5, 36.3, 31.3], "range_without_RPBE": [2.9, 3.6, 3.4]}}}, "in_rev-vdW-DF2": {"apart": {"Ru(C2H5)Cp(CO)2*": "Ru to 3 Ru; C to 3 Ru (×2); O to 1 Ru (×2)"}, "along_the_path": {"before": {"eV_against_the_top_on_the_structures_mesh": -0.29, "parting_Ru1–C21_Å": 2.1, "bonded": "Ru to 2 Ru; C to 3 Ru; O to 1 Ru; C to 1 Ru"}, "top": {"eV_against_the_top_on_the_structures_mesh": 0.0, "parting_Ru1–C21_Å": 2.73, "bonded": "Ru to 3 Ru; C to 3 Ru; O to 1 Ru; C to 1 Ru"}, "after": {"eV_against_the_top_on_the_structures_mesh": -0.27, "parting_Ru1–C21_Å": 3.21, "bonded": "Ru to 3 Ru; C to 2 Ru; O to 1 Ru; C to 3 Ru"}}, "at_the_top": {"bonds_to_the_slab_Å": {"Ru1–Ru(s)": [2.76, 2.83, 2.94], "C19–Ru(s)": [2.09, 2.22, 2.48], "O20–Ru(s)": [2.16], "C21–Ru(s)": [1.88]}, "own_bonds_Å": {"Ru1–C2": 2.18, "C2–C5": 1.52, "Ru1–C9": 2.34, "Ru1–C11": 2.41, "C9–C11": 1.41, "Ru1–C13": 2.29, "C11–C13": 1.42, "Ru1–C15": 2.19, "C13–C15": 1.44, "Ru1–C17": 2.23, "C9–C17": 1.43, "C15–C17": 1.43, "Ru1–C19": 1.93, "C19–O20": 1.26, "C21–O22": 1.19}, "bader_charge_e": -0.89, "bader_charges_e": {"Ru1": 0.62, "C2": -0.16, "C5": 0.03, "C9": -0.07, "C11": -0.08, "C13": -0.11, "C15": -0.1, "C17": -0.09, "C19": 0.39, "O20": -1.1, "C21": 0.67, "O22": -1.16}, "work_function_eV": {"the_layer_alone": 3.6, "with_it": 3.69}, "wavenumbers_cm-1": "186i 63 89 99 113 121 132 158 177 192 204 237 250 273 292 306 311 322 345 355 387 435 450 475 556 563 574 702 756 804 809 815 822 869 889 913 943 991 999 1022 1052 1065 1116 1122 1200 1248 1345 1348 1355 1378 1413 1414 1420 1447 1449 1755 2897 2933 2977 2981 3006 3145 3147 3165 3172 3216", "to_the_nearest_spectators_Å": ["H14–H(l) 1.86", "H14–H(l) 2.07", "O20–H(l) 2.14"], "structure_Å": "Ru1 0.00 0.00 2.44; C2 -1.24 -1.65 3.15; H3 -2.12 -1.16 3.59; H4 -1.57 -2.19 2.25; C5 -0.57 -2.62 4.12; H6 0.40 -2.97 3.73; H7 -1.21 -3.50 4.28; H8 -0.39 -2.18 5.11; C9 -0.17 0.40 4.73; H10 -0.88 -0.11 5.38; C11 -0.37 1.67 4.14; H12 -1.27 2.27 4.22; C13 0.77 1.96 3.34; H14 0.90 2.87 2.76; C15 1.70 0.88 3.48; H16 2.68 0.81 3.02; C17 1.13 -0.09 4.36; H18 1.59 -1.01 4.67; C19 1.18 -1.29 1.60; O20 2.18 -1.90 2.06; C21 -2.40 1.08 1.73; O22 -2.89 1.12 2.82; Ru(s) -0.17 -1.73 0.06; Ru(s) -1.54 0.59 0.14; Ru(s) 1.16 0.60 0.00; Ru(s) 2.56 -1.77 -0.07; H(l) 2.64 3.04 2.13; H(l) -0.82 3.80 2.08; H(l) 4.08 -1.77 3.04"}}, "notes": ["Ru(C2H5)Cp(CO)2* is bound differently on the clean face (Ru to 3 Ru; C to 3 Ru (×2); O to 1 Ru (×2)), so the two faces' values are of unlike states.", "In RPBE the reactant lies above the free molecule at this structure, so barriers and rates from that state mean little there."], "doubts": ["The barrier to getting through the layer from the gas has no estimate here, and may be what limits this step."], "run_times": ["a search for a fragment's layers with the learned potential PET-MAD (226 atoms): 10,704 s on 16 vCPUs (Intel Xeon).", "anneals by molecular dynamics, and relaxations with a learned potential, and not DFT (156 atoms): 127 s on one shared H100.", "relaxations with a learned potential, and not DFT (156 atoms): 4 s on one shared H100.", "rev-vdW-DF2 relaxation of a slab in our DFT code, 5 runs (156 atoms): 301 to 2,273 s each on 16 vCPUs (AMD EPYC, Intel Xeon).", "rev-vdW-DF2 single point on a slab in our DFT code, with a search for lower electronic states, 3 runs (156 to 178 atoms): 60 to 1,265 s each on 16 vCPUs (AMD EPYC, Intel Xeon).", "a search for a fragment's poses with the learned potential PET-MAD (122 atoms): 853 s on 16 vCPUs (AMD EPYC).", "a search for a step's saddles with the learned potential PET-MAD, 2 runs (122 to 178 atoms): 1,412 to 2,406 s each on 16 vCPUs (AMD EPYC, Intel Xeon).", "a search for a fragment's poses among spectators with the learned potential PET-MAD (178 atoms): 3,272 s on 16 vCPUs (Intel Xeon).", "rev-vdW-DF2 search for a saddle and its ends in our DFT code, with the learned potential PET-MAD choosing the steps (178 atoms): 3,285 s on 16 vCPUs (AMD EPYC).", "r²SCAN+rVV10 single point on a slab in our DFT code, with a search for lower electronic states, 2 runs (156 to 178 atoms): 425 to 933 s each on 16 vCPUs (AMD EPYC, Intel Xeon).", "optB88-vdW single point on a slab in our DFT code, with a search for lower electronic states, 2 runs (156 to 178 atoms): 422 to 425 s each on 16 vCPUs (Intel Xeon).", "RPBE single point on a slab in our DFT code, with a search for lower electronic states, 2 runs (156 to 178 atoms): 134 to 135 s each on 16 vCPUs (AMD EPYC, Intel Xeon).", "rev-vdW-DF2 force constants of an adsorbate by finite differences in our DFT code, 4 runs (178 atoms): 1,398 to 2,194 s each on 16 vCPUs (AMD EPYC, Intel Xeon)."]}